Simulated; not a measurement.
{"formula": "CaAg5In", "space_group": "I-4m2", "property": "electric field gradients and quadrupole couplings", "method": {"name": "r²SCAN", "program": "dft", "known_error": "In our tests on 74 crystals, 83 quadrupole couplings of various elements lay typically 10% from the measured ones, and within 25% four times in five, though small ones can be far off."}, "notes": ["The gradients are for atoms at rest. Vzz is the tensor's principal value of largest size. A coupling is the size of eQVzz/h, for the isotope's tabulated quadrupole moment Q (Stone, IAEA, INDC(NDS)-0833, 2021). A site's number counts its element's sites in the structure's order.", "Spin–orbit coupling is left out, which can move the gradients at and beside In. In our tests it moved some heavy elements' by next to nothing, and Bi's in Bi₂Se₃ by over half."], "caution": "Some of these results are doubtful; see the notes after them.", "structure": {"cell": {"a": 7.171, "c": 5.495}, "sites": [["Ca", "2a", 0, 0, 0], ["Ag", "2c", 0, 0.5, 0.25], ["Ag", "8g", 0.306, 0.306, 0], ["In", "2d", 0, 0.5, 0.75]], "relaxed_in": "r²SCAN", "starting_structure": "a calculated one, made by putting other elements into a structure from the Materials Project or the Crystallography Open Database and relaxing it with the learned potential PET-OMat"}, "values": {"sites": {"Ca": {"Vzz_1e21_V_per_m2": -0.39, "asymmetry": 0.0, "isotope": "43Ca", "quadrupole_coupling_size_MHz": 0.385, "highest_NQR_line_MHz": 0.082}, "Ag1": {"Vzz_1e21_V_per_m2": 0.25, "asymmetry": 0.0}, "Ag2": {"Vzz_1e21_V_per_m2": 5.29, "asymmetry": 0.96}, "In": {"Vzz_1e21_V_per_m2": -3.5, "asymmetry": 0.0, "Vzz_axis": "along c (towards a neighbouring Ag)", "isotope": "115In", "quadrupole_coupling_size_MHz": 65.4, "highest_NQR_line_MHz": 10.9}}}, "ground_state": {"method": "r²SCAN", "program": "dft", "energy_above_hull_meV_per_atom": 5, "magnetic_order": "none"}, "notes_on_the_results": {"notes": ["By Löwdin's projections, In's p orbital along the axis of Vzz holds 0.95 electrons, and the two across it 0.96 each on average. These counts move charge from anions to cations, so they compare only between sites with like neighbours, and to about 0.03 electron. In our tests an imbalance of under 0.2 electron followed the gradient poorly.", "At Ca, Ag1 and Ag2, a coarser mesh of k-points may change the gradient by up to a quarter, or by 0.04 × 10²¹ V/m² where it is small.", "Where the asymmetry is near 1, Vzz's sign and axis say little."]}, "run_times": {"this_property": ["r²SCAN single point with electric field gradients (7 atoms, 2,916 k-points): 20 s on 16 vCPUs (AMD EPYC).", "r²SCAN single point with electric field gradients (7 atoms, 1,372 k-points): 36 s on 4 vCPUs (AMD EPYC).", "r²SCAN single point (7 atoms, 9×9×9 k-mesh): 33 s on 4 vCPUs (AMD EPYC).", "Together these used 9.9 vCPU-minutes."]}}